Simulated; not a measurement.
{"fragment": "CH2C(O)O", "formula": "C2H2O2", "covered_by": "O*, 10 in the cell, or 9.7 a nm²", "face": "Ir(111)", "about": "Part of a network of reactions for the thermal atomic layer deposition of Ir on itself. The slab was cut from the crystal at rev-vdW-DF2's lattice (a = 3.859 Å), and is 11.1 Å thick, with its lowest 67% of atoms held. In rev-vdW-DF2's tests of this slab with Cl, CO and an adatom, a finer k-mesh than the energies' moved an energy of adsorption by up to 0.02 eV (1.0%), a wider cell (where the site was the same) by 0.05 eV (2.3%), and more held layers by 0.06 eV (2.9%), where the percentages are of those energies' mean size.", "method": "Plane-wave PAW DFT in our DFT code. rev-vdW-DF2 made the structures and vibrations, from starts that learned potentials proposed, and r²SCAN+rVV10, optB88-vdW and RPBE are single points on those structures. optB88-vdW is close kin to rev-vdW-DF2, so their agreement shows little. RPBE has no dispersion, so it binds large fragments too weakly, to the slab and to each other. A star marks what is adsorbed. Energies are electronic, with no zero-point energy unless they say so. PET-MAD ran with D3 dispersion. The slab is Ir96, with its lowest 64 atoms held, in a cell of 1.03 nm² by 27.5 Å, with a dipole correction. Its k-mesh is 2×2 shifted for structures and 3×3 shifted for energies, which are extrapolated from a Gaussian smearing of 0.2 eV. Each energy had a search for lower electronic states. rev-vdW-DF2's also tested for a magnet, and the other methods have spin only where it found one. In a bond or a structure the slab's atoms are marked (s) and the layer's (l), and z is from the slab's highest atom under the layer alone. Atoms count as bonded within 1.22 times the sum of their covalent radii plus 0.1 Å, and hollows of different stacking aren't told apart. Wavenumbers are with the slab held still, so by the reduced mass the stretch of a bond to one of its atoms is too low, by up to about half where that atom is much the lighter. The layer is held still too, so the stretch of a heavy atom's bond to one of its light atoms can be several times too low. The layer's copies are spectators, and whatever the equation names is added to them. Every structure has that same count, which stay whole on the slab but are arranged anew, and its energy is taken against the layer alone, as its own search arranged it, which needn't be the lowest way. What is added can squeeze the spectators into the rest of a small cell, which can cost more than on a wide face at this coverage. Only a metal atom that is added, bare or in a complex, may bond to spectators, and not if one of its ligands is their like. Any other bond to one counts as another species, and so as another step. Whether such a layer would form, or last at a process's temperature, isn't tested here.", "the_layer_alone_in_rev-vdW-DF2": {"copies_by_their_bonds": {"O to 3 Ir": 10}}, "known_errors": ["Against 9 binding energies of H, O and small molecules on Ru, Rh and Ir, derived from measurements, the mean absolute error was 0.33 eV (29% of the mean size) in rev-vdW-DF2, 0.49 (43%) in r²SCAN+rVV10, 0.33 (29%) in optB88-vdW and 0.29 (25%) in RPBE. In rev-vdW-DF2, all of them were too strong. RPBE's error is mostly that of NH₃ and two alkanes, which it binds too weakly or not at all. In rev-vdW-DF2, 7 differences between them of over 0.2 eV (0.61 on average) were 25% off, and 100% had the right sign. So rev-vdW-DF2 missed our pass mark (0.2 eV and 25%, with differences under 50% off and 85% right in sign). Trends between faces are barely tested. No measured case had a halogen, a precursor or a large ligand, or was on Mo or a compound.", "That check is of clean faces. Among spectators only two values were checked, water's binding among O on Ru and CO's barrier to burning among O on Rh (with 0.44 of a layer, against the measured 0.5), and the mean absolute error was 0.18 eV (20% of the mean size) in rev-vdW-DF2, 0.33 (37%) in r²SCAN+rVV10, 0.18 (21%) in optB88-vdW and 0.27 (30%) in RPBE. These are too few for a pass.", "A lower arrangement may exist. A fragment that is no step's reactant has seldom had such a start.", "Of 161 random states and tops on covered faces, a search twice as long from another seed found one lower by over 0.1 eV for 29 (18%), by 1.12 eV at most, and only a higher one for 25. It found one for 1 of the 2 that had none.", "In 14 random cases with no spin in the narrower cells, VASP's r²SCAN+rVV10 gave the saddles' heights over their two ends within 0.008 eV of this program's on average (1.0% of their mean size), and 0.04 eV at worst."], "search": "The learned potential PET-MAD relaxed 56 starts, and then 32 changes to the lowest. Some were set aside, as it broke up (3 starts); it bonded to a spectator (1 start). Another learned potential relaxed the lowest again. DFT relaxed 4 of the proposed structures.", "reaction": "2 CH4(g) + 2 H2O(g) → CH2C(O)O* + 5 H2(g)", "its_energy_eV": {"covered": {"rev-vdW-DF2": 3.44, "r²SCAN+rVV10": 3.42, "optB88-vdW": 3.39, "RPBE": 5.06, "range": "1.67 eV, 44% of their mean size (0.05 eV without RPBE)", "signs": "agree"}, "clean": {"rev-vdW-DF2": 2.28, "r²SCAN+rVV10": 2.3, "optB88-vdW": 2.21, "RPBE": 3.68}}, "rise_from_the_clean_face_eV": {"rev-vdW-DF2": 1.16, "r²SCAN+rVV10": 1.12, "optB88-vdW": 1.19, "RPBE": 1.38, "range": "0.26 eV, 21% of their mean size (0.07 eV without RPBE)", "signs": "agree"}, "in_rev-vdW-DF2": {"bonded": "C to 1 Ir; O to 1 Ir (×2)", "bonded_on_the_clean_face": "C to 1 Ir; O to 1 Ir (×2)", "bonds_to_the_slab_Å": {"C1–Ir(s)": [2.19], "O5–Ir(s)": [2.08], "O6–Ir(s)": [2.08]}, "own_bonds_Å": {"C1–H2": 1.09, "C1–H3": 1.09, "C1–C4": 1.46, "C4–O5": 1.31, "C4–O6": 1.31}, "bader_charge_e": -0.6, "bader_charges_e": {"C1": -0.11, "H2": 0.08, "H3": 0.08, "C4": 1.37, "O5": -1.02, "O6": -1.02}, "work_function_eV": {"the_layer_alone": 6.36, "with_it": 6.2}, "wavenumbers_cm-1": "142 158 191 346 359 385 454 585 694 807 913 997 1013 1259 1265 1417 3016 3101", "to_the_nearest_spectators_Å": ["H3–O(l) 2.43", "H2–O(l) 2.43", "O5–O(l) 3.22"], "structure_Å": "C1 0.00 0.00 2.12; H2 -0.92 0.44 2.51; H3 0.92 0.45 2.51; C4 0.00 -1.45 2.05; O5 -1.13 -2.10 1.96; O6 1.13 -2.10 1.96; Ir(s) 0.00 0.13 -0.06; Ir(s) -1.36 -2.22 -0.11; Ir(s) 1.36 -2.22 -0.11; O(l) 2.62 1.65 1.26; O(l) -2.61 1.65 1.26; O(l) -1.35 -5.23 1.25"}, "run_times": ["a search for a fragment's layers with the learned potential PET-MAD (114 atoms): 1,346 s on 16 vCPUs (AMD EPYC).", "anneals by molecular dynamics, and relaxations with a learned potential, and not DFT (106 atoms): 139 s on one shared H100.", "relaxations with a learned potential, and not DFT, 2 runs (106 to 112 atoms): 1 to 2 s each on one shared H100.", "rev-vdW-DF2 relaxation of a slab in our DFT code, 9 runs (106 to 112 atoms): 68 to 318 s each on 16 vCPUs (AMD EPYC, Intel Xeon).", "rev-vdW-DF2 single point on a slab in our DFT code, with a search for lower electronic states, 3 runs (106 to 112 atoms): 48 to 1,303 s each on 16 vCPUs (AMD EPYC, Intel Xeon).", "a search for a fragment's poses with the learned potential PET-MAD (102 atoms): 295 s on 16 vCPUs (AMD EPYC).", "a search for a fragment's poses among spectators with the learned potential PET-MAD (112 atoms): 415 s on 16 vCPUs (Intel Xeon).", "r²SCAN+rVV10 single point on a slab in our DFT code, with a search for lower electronic states, 2 runs (106 to 112 atoms): 225 to 535 s each on 16 vCPUs (AMD EPYC, Intel Xeon).", "optB88-vdW single point on a slab in our DFT code, with a search for lower electronic states, 2 runs (106 to 112 atoms): 71 to 75 s each on 16 vCPUs (AMD EPYC).", "RPBE single point on a slab in our DFT code, with a search for lower electronic states, 2 runs (106 to 112 atoms): 48 to 84 s each on 16 vCPUs (AMD EPYC).", "rev-vdW-DF2 force constants of an adsorbate by finite differences in our DFT code (112 atoms): 2,472 s on 16 vCPUs (Intel Xeon)."]}